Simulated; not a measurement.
{"property": "hyperfine couplings of a paramagnetic defect, as ESR and ENDOR would see them", "host": "α-Al₂O₃", "formula": "Al2O3", "defect": "Ga on a site of Al next to La on a site of Al", "symbol": "Ga_Al–La_Al", "charge": 2, "spin_S": "1", "method": "Every coupling is calculated by DFT, and not measured, in the plane-wave PAW program VASP 6.6.1 (a patched build), with the tensors as in Szász, Hornos, Marsman and Gali (Phys. Rev. B 88, 075202). Each is under its method's name: the screened hybrid HSE06; DD-PBE0, an unscreened hybrid with a share of 1/ε∞ = 0.322 of exact exchange (with ε∞ from r²SCAN in our DFT code); the meta-GGA r²SCAN; or the GGA PBEsol. With less exact exchange a trapped carrier tends to spread further. The cell has 190 sites, on r²SCAN's lattice from our DFT code, with the Γ point alone, a cutoff of 405 eV and the PAW files Al_GW, Ga_d_GW, La_GW and O. The starting structure and the spin came from an earlier search over sites, shapes and spins, in r²SCAN and HSE06 in our DFT code. HSE06 relaxed it at that spin, aiming at forces under 0.05 eV/Å. Each method was then made self-consistent at that one structure and spin, from HSE06's orbitals. The contact term includes VASP's perturbative term for the core's polarisation at O, which VASP finds with a GGA's potential in every method. It leaves out the frozen core's polarisation at Al, Ga and La. No quadrupole coupling is given for La, as the field gradient there depends too much on the PAW file or on spin–orbit coupling. No zero-field splitting is given, since this method can't give one for spins on heavier atoms or on separate anions. The calculation is scalar-relativistic, with no spin–orbit coupling, and so has no g shift and no orbital term. It has no vibrations either. Nuclear spins, moments and abundances are from EasySpin's table, after Stone (IAEA INDC(NDS)-0658 and 0650).", "lab_check": "For nuclei other than transition-metal guests' own, the method passed its check against 73 measured couplings of 45 centres: HSE06's median error in a coupling's size was 7%, with 65 within 30%. DD-PBE0's was 7%, r²SCAN's 10% and PBEsol's 19%. HSE06's median error in 16 measured quadrupole couplings' sizes was 8%, and 58 of 71 centres had the point group of their source's model. Signs weren't checked, and many of the measured values were read from abstracts or from others' tables. Another 8 measured centres have no finished calculation.", "known_error": "In tests in HSE06 on a few centres, the largest coupling of the atom with the most spin changed by up to 7% in a cell twice as large (5 centres, in SiC, AlN, Si₃N₄ and HfO₂), by up to 3% with a higher cutoff and finer grids (9 centres), and by under 1% when relaxed further (10). In the first two of those tests, weaker couplings changed by up to 11% and 6%. All of those were at the Γ point. For five more centres in smaller cells of InGaZnO₄, In₂O₃ and ZnO, three of them at a mean-value point, the higher cutoff and finer grids changed none by over 4%. In narrower gaps the spin reaches further, and the errors are larger: for Se⁺ in Si, in PBEsol, 512 sites on a mesh changed the nearest Si's coupling by about 20%, and a weaker one by over a factor of two. Each PAW file was tested on a few small radicals or free ions, against all-electron X2C in PySCF in the same functional, with the coupling's operator by our own code. Each isotope below has VASP's error in a for the worst test with s-like spin, and for the worst with pure p or d spin, whose a comes from polarisation alone, where there was such a test. Those errors are percentages of the all-electron HSE06 value, and a positive one lies on the side away from zero. With p or d spin, much of r²SCAN's and PBEsol's difference from HSE06 in a is this error in the core's treatment, so b and the atoms' spins compare the functionals more fairly. The field gradients weren't tested in that way. Quadrupole couplings of B, Zn, Ga, Ge and In may be somewhat off. Searching 61 defects again, with three times the random moves, found a lower state at 7 of their 183 stable charges (4%).", "definitions": "Couplings are for H = S·A·I, with the state's whole spin S, and include the sign of the isotope's magnetic moment. The isotropic part a is the contact term. The axial part b is half of the dipolar principal value of largest size, so an axial tensor has a + 2b along its axis and a − b across it. At g = 2, 28.0 MHz splits a line by 1 mT. Vzz is the electric field gradient's principal value of largest size, and η is |Vxx − Vyy|/|Vzz|. In the methods other than HSE06, b and Vzz are from the principal values whose axes lie nearest to HSE06's. An atom's spin is the net spin, in electrons, of all the space that is nearer to it than to any other atom, so a vacancy's is shared among its neighbours. The parts by angular momentum are those within its PAW sphere, which misses much of a diffuse orbital and can take in some of a neighbour's. Places are in Å from the defect's middle. They and the axes are in the Cartesian frame of the primitive cell below. A small v is a vacancy.", "notes": ["The quadrupole coupling of Al may be somewhat too small, through its PAW file."], "structure_in_HSE06": {"in_words": "One Ga lies on a 6-fold site of Al, with 6 O at 1.82 to 2.37 Å. One La lies 0.53 Å from a 6-fold site of Al, with 10 O at 2.14 to 3.01 Å. Those two atoms are 3.26 Å apart.", "atoms_as_element_x_y_z_spin": ["Ga 1.16 -0.68 0.93 -0.01", "La -1.16 0.68 -0.93 0.04", "O 2.87 -0.82 1.56 0.00", "O 0.31 0.89 1.47 0.00", "O 0.20 -2.16 1.64 0.00", "O 0.04 -1.17 -0.58 0.28", "O 1.83 0.61 -0.63 0.00", "O -3.27 0.57 -0.60 0.01", "O -0.31 2.70 -0.55 0.33", "O 2.00 -2.08 -0.79 0.62", "O 0.30 0.62 -2.85 0.00", "O -2.02 -0.63 -2.82 0.01", "O -1.95 2.01 -2.83 0.01", "O -0.46 4.79 -0.74 0.56"]}, "spin_on_all_atoms_by_element": {"HSE06": {"Al": -0.03, "Ga": -0.01, "La": 0.04, "O": 2.0}, "DD-PBE0": {"Al": -0.03, "Ga": -0.01, "La": 0.04, "O": 2.0}, "r²SCAN": {"Al": -0.03, "Ga": 0.0, "La": 0.05, "O": 1.98}, "PBEsol": {"Al": -0.01, "Ga": 0.0, "La": 0.06, "O": 1.95}}, "isotopes": {"¹³⁹La": {"I": "7/2", "γ/2π_MHz/T": 6.061, "Q_barn": 0.2, "natural_abundance_percent": 99.91, "tests_on_radicals": {"with pure d spin": "none", "with s-like spin": {"all_electron_a_in_HSE06_MHz": 2920, "VASP's_error_percent": {"HSE06": -8, "r²SCAN": -11, "PBEsol": -17}}, "VASP's_error_in_b_in_HSE06_percent": -2}}, "⁶⁹Ga": {"I": "3/2", "γ/2π_MHz/T": 10.248, "Q_barn": 0.171, "natural_abundance_percent": 60.108, "tests_on_radicals": {"with s-like spin": {"all_electron_a_in_HSE06_MHz": 1783, "VASP's_error_percent": {"HSE06": -1, "r²SCAN": -3, "PBEsol": 0}}, "with pure p spin": {"all_electron_a_in_HSE06_MHz": -310, "VASP's_error_percent": {"HSE06": 22, "r²SCAN": 31, "PBEsol": 5}}, "VASP's_error_in_b_in_HSE06_percent": -2}}, "¹⁷O": {"I": "5/2", "γ/2π_MHz/T": -5.774, "Q_barn": -0.0256, "natural_abundance_percent": 0.038, "tests_on_radicals": {"with s-like spin": {"all_electron_a_in_HSE06_MHz": -275, "VASP's_error_percent": {"HSE06": 3, "r²SCAN": 15, "PBEsol": 6}}, "with pure p spin": {"all_electron_a_in_HSE06_MHz": -58.8, "VASP's_error_percent": {"HSE06": 5, "r²SCAN": 69, "PBEsol": 19}}, "VASP's_error_in_b_in_HSE06_percent": 2}}, "²⁷Al": {"I": "5/2", "γ/2π_MHz/T": 11.103, "Q_barn": 0.1466, "natural_abundance_percent": 100.0, "tests_on_radicals": {"with s-like spin": {"all_electron_a_in_HSE06_MHz": 640, "VASP's_error_percent": {"HSE06": -1, "r²SCAN": -5, "PBEsol": 0}}, "with pure p spin": {"all_electron_a_in_HSE06_MHz": -118, "VASP's_error_percent": {"HSE06": 4, "r²SCAN": 11, "PBEsol": -4}}, "VASP's_error_in_b_in_HSE06_percent": 0}}}, "about_the_shells": "No symmetry was imposed on the runs. The approximate point group has those of the crystal's operations that keep the nearby atoms within 0.07 Å (0.2 Å in a flexible network, if its bonds match), and the main spins and their couplings within 15%, in HSE06 or on a mesh if one was run. Spins and tensors are averaged over it, since the supercell and its k-point often have less symmetry than the defect. Where they split like nuclei by more than that, the group found is too low. A shell is the nuclei of one element that lie about as far from the defect's middle and whose principal values match within about 5% of the largest, by symmetry or by chance. Its values are their mean, and its place, neighbours and axis are those of one of them. Only the defect's own atoms, those with the most spin and the most strongly coupled are given, and none that lies nearly as close to the defect's image in the next cell. The values are for one frozen structure, whose spin can be gathered on fewer atoms than ESR finds. A real centre that hops or tunnels between like distortions shows their average, and one on another of the host's sites may differ.", "approximate_point_group": "C1", "shells": [{"nucleus": "¹³⁹La", "count": 1, "role": "the defect's own", "place_Å": "-1.16 0.68 -0.93", "from_the_nearest_atom_with_the_most_spin_Å": 4.19, "neighbours": "10 O at 2.14 to 3.01 Å", "spin_on_each_atom": {"HSE06": 0.042, "DD-PBE0": 0.037, "r²SCAN": 0.051, "PBEsol": 0.061}, "spin_in_its_sphere_in_HSE06": {"s": 0.004, "p": 0.025, "d": 0.012, "f": 0.004}, "isotropic_a_MHz": {"HSE06": 60.0, "DD-PBE0": 64.2, "r²SCAN": 57.4, "PBEsol": 9.77}, "axial_b_MHz": {"HSE06": 20.7, "DD-PBE0": 19.0, "r²SCAN": 22.2, "PBEsol": 21.8}, "principal_values_in_HSE06_MHz": [102, 51.1, 27.5], "axis_of_b_in_HSE06": "0.16 0.99 0.04"}, {"nucleus": "⁶⁹Ga", "count": 1, "role": "the defect's own", "place_Å": "1.16 -0.68 0.93", "from_the_nearest_atom_with_the_most_spin_Å": 2.37, "neighbours": "5 O at 1.82 to 2.13 Å", "spin_on_each_atom": {"HSE06": -0.006, "DD-PBE0": -0.007, "r²SCAN": -0.004, "PBEsol": -0.001}, "spin_in_its_sphere_in_HSE06": {"s": -0.003, "p": -0.007, "d": 0.001}, "isotropic_a_MHz": {"HSE06": -26.0, "DD-PBE0": -29.2, "r²SCAN": -21.2, "PBEsol": -13.3}, "axial_b_MHz": {"HSE06": -0.94, "DD-PBE0": -1.13, "r²SCAN": -0.65, "PBEsol": -0.34}, "principal_values_in_HSE06_MHz": [-27.9, -25.6, -24.5], "axis_of_b_in_HSE06": "0.00 0.44 0.90", "quadrupole_coupling_eQVzz/h_MHz": {"HSE06": 29.5, "DD-PBE0": 29.8, "r²SCAN": 28.8, "PBEsol": 28.1}, "η_in_HSE06": 0.73}, {"nucleus": "¹⁷O", "count": 1, "role": "the one with the most spin in HSE06", "place_Å": "2.00 -2.08 -0.79", "neighbours": "3 Al at 1.87 to 1.99 Å", "spin_on_each_atom": {"HSE06": 0.616, "DD-PBE0": 0.654, "r²SCAN": 0.537, "PBEsol": 0.456}, "spin_in_its_sphere_in_HSE06": {"s": 0.011, "p": 0.523}, "isotropic_a_MHz": {"HSE06": -25.6, "DD-PBE0": -28.8, "r²SCAN": -38.8, "PBEsol": -13.5}, "core's_part_of_a_in_HSE06_MHz": 42.4, "axial_b_MHz": {"HSE06": -50.1, "DD-PBE0": -53.1, "r²SCAN": -44.0, "PBEsol": -36.4}, "principal_values_in_HSE06_MHz": [-126, 24.6, 24.4], "axis_of_b_in_HSE06": "0.79 -0.36 -0.50", "quadrupole_coupling_eQVzz/h_MHz": {"HSE06": -10.1, "DD-PBE0": -10.9, "r²SCAN": -8.36, "PBEsol": -6.47}, "η_in_HSE06": 0.28}, {"nucleus": "¹⁷O", "count": 1, "place_Å": "-0.46 4.79 -0.74", "from_the_nearest_atom_with_the_most_spin_Å": 7.3, "neighbours": "4 Al at 1.87 to 2.24 Å and 1 O at 2.11 Å", "spin_on_each_atom": {"HSE06": 0.561, "DD-PBE0": 0.592, "r²SCAN": 0.491, "PBEsol": 0.422}, "spin_in_its_sphere_in_HSE06": {"s": 0.011, "p": 0.479}, "isotropic_a_MHz": {"HSE06": -28.3, "DD-PBE0": -31.6, "r²SCAN": -39.2, "PBEsol": -15.8}, "core's_part_of_a_in_HSE06_MHz": 38.8, "axial_b_MHz": {"HSE06": -46.0, "DD-PBE0": -48.5, "r²SCAN": -40.5, "PBEsol": -33.9}, "principal_values_in_HSE06_MHz": [-120, 17.7, 17.7], "axis_of_b_in_HSE06": "-0.09 0.91 -0.41", "quadrupole_coupling_eQVzz/h_MHz": {"HSE06": -9.41, "DD-PBE0": -10.1, "r²SCAN": -7.82, "PBEsol": -6.16}, "η_in_HSE06": 0.35}, {"nucleus": "¹⁷O", "count": 1, "place_Å": "-0.31 2.70 -0.55", "from_the_nearest_atom_with_the_most_spin_Å": 5.31, "neighbours": "3 Al at 1.86 to 1.95 Å, 1 O at 2.11 Å and 1 La at 2.23 Å", "spin_on_each_atom": {"HSE06": 0.332, "DD-PBE0": 0.328, "r²SCAN": 0.319, "PBEsol": 0.294}, "spin_in_its_sphere_in_HSE06": {"s": 0.011, "p": 0.292}, "isotropic_a_MHz": {"HSE06": -35.6, "DD-PBE0": -38.5, "r²SCAN": -38.8, "PBEsol": -23.0}, "core's_part_of_a_in_HSE06_MHz": 23.9, "axial_b_MHz": {"HSE06": -28.5, "DD-PBE0": -28.3, "r²SCAN": -27.1, "PBEsol": -24.0}, "principal_values_in_HSE06_MHz": [-92.6, -7.32, -7.01], "axis_of_b_in_HSE06": "0.15 0.99 0.00", "quadrupole_coupling_eQVzz/h_MHz": {"HSE06": -4.91, "DD-PBE0": -4.92, "r²SCAN": -4.38, "PBEsol": -3.62}, "η_in_HSE06": 0.35}, {"nucleus": "¹⁷O", "count": 1, "place_Å": "0.04 -1.17 -0.58", "from_the_nearest_atom_with_the_most_spin_Å": 2.17, "neighbours": "2 Al at 1.89 to 1.94 Å, 1 Ga at 1.94 Å, 1 O at 2.17 Å and 1 La at 2.23 Å", "spin_on_each_atom": {"HSE06": 0.277, "DD-PBE0": 0.265, "r²SCAN": 0.277, "PBEsol": 0.265}, "spin_in_its_sphere_in_HSE06": {"s": 0.009, "p": 0.244}, "isotropic_a_MHz": {"HSE06": -30.8, "DD-PBE0": -32.8, "r²SCAN": -33.8, "PBEsol": -20.9}, "core's_part_of_a_in_HSE06_MHz": 20.0, "axial_b_MHz": {"HSE06": -23.8, "DD-PBE0": -23.0, "r²SCAN": -23.6, "PBEsol": -21.7}, "principal_values_in_HSE06_MHz": [-78.5, -7.11, -6.76], "axis_of_b_in_HSE06": "0.81 -0.58 0.07", "quadrupole_coupling_eQVzz/h_MHz": {"HSE06": -3.85, "DD-PBE0": -3.8, "r²SCAN": -3.45, "PBEsol": -2.85}, "η_in_HSE06": 0.54}, {"nucleus": "¹⁷O", "count": 1, "place_Å": "2.60 -3.47 -2.79", "from_the_nearest_atom_with_the_most_spin_Å": 2.51, "neighbours": "4 Al at 1.85 to 2.00 Å", "spin_on_each_atom": {"HSE06": 0.052, "DD-PBE0": 0.045, "r²SCAN": 0.068, "PBEsol": 0.075}, "spin_in_its_sphere_in_HSE06": {"s": 0.001, "p": 0.047}, "isotropic_a_MHz": {"HSE06": -3.91, "DD-PBE0": -4.19, "r²SCAN": -5.28, "PBEsol": -2.48}, "core's_part_of_a_in_HSE06_MHz": 3.85, "axial_b_MHz": {"HSE06": -4.76, "DD-PBE0": -4.26, "r²SCAN": -5.96, "PBEsol": -6.19}, "principal_values_in_HSE06_MHz": [-13.4, 0.88, 0.83], "axis_of_b_in_HSE06": "-0.18 0.61 0.77", "quadrupole_coupling_eQVzz/h_MHz": {"HSE06": 1.83, "DD-PBE0": 1.93, "r²SCAN": 1.5, "PBEsol": 1.41}, "η_in_HSE06": 0.7}, {"nucleus": "²⁷Al", "count": 1, "place_Å": "-1.28 3.44 0.85", "from_the_nearest_atom_with_the_most_spin_Å": 6.63, "neighbours": "6 O at 1.78 to 2.24 Å", "spin_on_each_atom": {"HSE06": -0.006, "DD-PBE0": -0.007, "r²SCAN": -0.004, "PBEsol": -0.002}, "spin_in_its_sphere_in_HSE06": {"s": -0.002, "p": -0.004, "d": -0.001}, "isotropic_a_MHz": {"HSE06": -9.98, "DD-PBE0": -11.1, "r²SCAN": -7.72, "PBEsol": -5.73}, "axial_b_MHz": {"HSE06": -0.22, "DD-PBE0": -0.18, "r²SCAN": -0.24, "PBEsol": -0.3}, "principal_values_in_HSE06_MHz": [-10.4, -9.95, -9.58], "quadrupole_coupling_eQVzz/h_MHz": {"HSE06": -7.65, "DD-PBE0": -7.7, "r²SCAN": -7.49, "PBEsol": -7.57}, "η_in_HSE06": 0.84}], "agreement_between_methods": {"about": "Each is against HSE06. The overlap is 1 − Σ|s − s′|/Σ(|s| + |s′|) over all atoms, and is 1 where their spins are the same. The counts and the mean are over the shells above that have a principal value of 5 MHz or more in HSE06, and the mean is of the changes' sizes, in the principal value whose axis lies nearest to that of HSE06's largest.", "DD-PBE0": {"overlap_of_the_atoms'_spins": 0.97, "shells_with_the_same_sign_of_a": "8 of 8", "same_strongest_shell": true, "mean_change_in_the_largest_principal_value_percent": 6}, "r²SCAN": {"overlap_of_the_atoms'_spins": 0.92, "shells_with_the_same_sign_of_a": "8 of 8", "same_strongest_shell": true, "mean_change_in_the_largest_principal_value_percent": 9}, "PBEsol": {"overlap_of_the_atoms'_spins": 0.83, "shells_with_the_same_sign_of_a": "8 of 8", "same_strongest_shell": true, "mean_change_in_the_largest_principal_value_percent": 31}}, "host_crystal": {"space_group": "R-3c", "primitive_cell_Å": ["-4.7596 0.0000 0.0000", "2.3798 -4.1219 0.0000", "-2.3798 1.3740 4.3321"], "supercell_matrix": [[-2, -3, -1], [0, 2, -1], [3, 0, -1]], "nearest_image_Å": 12.7}, "run_times": ["a rough start in PBEsol or PBEsol+U, an HSE06 relaxation, and the couplings in HSE06 and then in the three other methods, in VASP (190 atoms): 6,829 s on 16 vCPUs (AMD EPYC)."]}